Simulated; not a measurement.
{"formula": "NaTlCo2Cl8", "space_group": "P-1", "property": "refractive index and optical absorption", "method": {"name": "r²SCAN+U+rVV10 by independent particles, moved to HSE06's gap, without excitons, local fields, phonons or spin–orbit coupling", "program": "dft", "known_error": "We have no test on magnets, and in our tests on 54 other crystals with direct gaps over 1.2 eV, it missed the refractive index measured below the gap by 3% on average."}, "notes": ["In a magnet one shift for all transitions is crude, and those within an ion's own shell, which colour many such crystals, are missing. If p, d or f levels of Tl form a band edge, spin–orbit coupling mixes them, which can brighten a weak or forbidden transition, though not one that parity forbids, and can shrink the spread between polarisations.", "The onsets share the error of HSE06's gap. In our tests on 44 magnetic insulators of 3d metals, HSE06 missed the measured gap, mostly an edge of absorption, by 0.7 eV on average, and was usually too wide.", "The remaining notes are on the crystal's structure and ground state.", "In our tests on five chlorides and bromides, the gap in r²SCAN with a U was up to 1.5 eV too narrow.", "r²SCAN+U+rVV10 can choose the wrong magnetic order, or give one to a crystal that really has none.", "With a U, an order of the d orbitals can distort a crystal far more than it really does."], "values": {"refractive_index_at_long_wavelengths": 1.95, "electronic_permittivity": 3.8, "refractive_index_at_589_nm": 2.13, "refractive_index_at_589_nm_by_polarisation": {"at 48° from b": 2.1, "at 39° from c": 2.13, "at 42° from a": 2.15}, "birefringence_at_long_wavelengths": 0.015, "birefringence_at_589_nm": 0.054, "abbe_number": null, "onset_of_direct_absorption_at_1_per_μm_eV": 2.37, "onset_above_band_gap_eV": 0.04, "onset_of_direct_absorption_at_10_per_μm_eV": 2.78, "direct_absorption_at_589_nm_per_μm": 0, "efficiency_of_an_ideal_solar_cell_0.5_μm_thick_by_direct_absorption_percent": 14.3}, "structure": {"cell": {"a": 6.268, "b": 6.282, "c": 9.553, "alpha": 71.22, "beta": 89.71, "gamma": 61.43}, "sites": [["Na", "1a", 0, 0, 0], ["Tl", "1f", 0.5, 0, 0.5], ["Co", "2i", 0.2502, 0.5022, 0.7425], ["Cl", "2i", 0.0662, 0.2343, 0.1846], ["Cl", "2i", 0.1659, 0.676, 0.499], ["Cl", "2i", 0.3064, 0.1097, 0.8154], ["Cl", "2i", 0.4061, 0.5316, 0.1788]], "relaxed_in": "r²SCAN+U+rVV10 (U = 2.3 eV on Co)", "starting_structure": "a calculated one from the Alexandria database"}, "ground_state": {"method": "r²SCAN+U+rVV10", "program": "dft", "energy_above_hull_meV_per_atom": 163, "magnetic_order": "antiferromagnetic"}, "notes_on_the_results": {"notes": ["Every transition is moved up by 1.01 eV, which makes the least direct gap 2.36 eV, as in HSE06. The band gap in HSE06 is 2.33 eV, and without phonons nothing is absorbed between the two.", "The transition across r²SCAN+U+rVV10's least direct gap is weak: its Kane energy 2|p|²/m is 0.03 eV, as a mean over polarisations. No transition at that point up to 3.0 eV higher has a mean Kane energy of 1 eV.", "Some polarisation reaches 1 per μm at 2.36 eV, and each has done so by 2.54 eV. But they don't all reach it at once until 2.72 eV.", "Up to 9 eV, the mean ε₂, smoothed by 0.1 eV, has peaks of 3.1 at 3.0 eV, 1.4 at 5.5 eV, 2.7 at 6.4 eV and 3.5 at 7.6 eV.", "The mean index rises by 0.2532 from 656 to 486 nm, for an Abbe number of 4.5, which doesn't count, since the crystal absorbs at or near those wavelengths.", "Sunlight (AM1.5G) offers 8.5 mA/cm² above the band gap of 2.33 eV, of which a film 500 nm thick on a mirror, with no reflection at its front, absorbs 7.6. With only the radiative loss of a perfect absorber with that gap, a film's efficiency would be 14.3%.", "The remaining notes are on the crystal's structure and ground state.", "The crystal's relaxation began in space group R-3 with 12 atoms in the primitive cell, and didn't keep that symmetry."]}, "run_times": {"this_property": ["HSE06 single point with band energies (24 atoms, 18 k-points, bands at 8 k-points, spin-polarised): 46 s on 32 vCPUs (AMD EPYC).", "r²SCAN+U+rVV10 single point with independent-particle optics (24 atoms, 72 k-points, 36-point k-mesh for the optics, 243 bands, k·p interpolation between the k-points, spin-polarised): 70 s on 16 vCPUs (AMD EPYC).", "r²SCAN+U+rVV10 single point with independent-particle optics (24 atoms, 72 k-points, 1 k-point for the optics, 56 empty bands, spin-polarised): 70 s on 16 vCPUs (AMD EPYC).", "Together these used 62 vCPU-minutes."]}}